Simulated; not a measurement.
{"formula": "CaMnPa2O8", "space_group": "Cmmm", "property": "magnetic ground state among collinear orders", "method": {"name": "r²SCAN", "program": "dft", "known_error": "On insulators without a U in our tests, it told rightly whether a magnet has a net moment or is an antiferromagnet in 124 of 135, missed measured ordered moments by 0.4 μB on average, and gave an order to 9 of 22 that really have none. Its competing phases and elements may have used any of our builds. Put on one zero, their energies agreed within 0.13 meV per atom in nine of ten, but about one magnetic run in fifty ended in another state."}, "notes": ["The moments are spins alone, and a site's is that within a sphere whose radius is about 0.4 of its atom's shortest bond.", "The values with spin–orbit coupling rest on a further run, with no atom moved and the spins started along c. All the others leave it out.", "Few compounds of Pa have been made, so a missing competing phase is likelier than usual."], "caution": "Some of these results are doubtful; see the notes after them.", "structure": {"cell": {"a": 6.758, "b": 6.86, "c": 6.988}, "sites": [["Ca", "2a", 0, 0, 0], ["Mn", "2d", 0, 0, 0.5], ["Pa", "4l", 0, 0.5, 0.2567], ["O", "4i", 0, 0.3196, 0], ["O", "4j", 0, 0.2848, 0.5], ["O", "8o", 0.1895, 0, 0.294]], "relaxed_in": "r²SCAN", "starting_structure": "a calculated one from the Alexandria database"}, "values": {"magnetic_order": "antiferromagnetic", "kind_of_order_is_decided_in_this_method": true, "net_moment_μB_per_formula_unit": 0.0, "site_moments_μB": {"Mn": [2.58, -2.58]}, "with_spin_orbit": {"sizes_of_spin_moments_μB": {"Mn": 2.58}}, "without_it_on_the_same_k_points": {"sizes_of_spin_moments_μB": {"Mn": 2.58}}, "list_of_orders": [{"order": "the ground state's order (spins opposed in half of the Mn–Mn pairs at 4.81 Å and none at 6.99 Å)", "energy_meV_per_magnetic_atom": -1.2}, {"order": "spins opposed in half of the Mn–Mn pairs at 4.81 Å and all at 6.99 Å", "energy_meV_per_magnetic_atom": -1.0}, {"order": "spins opposed in all of the Mn–Mn pairs at 4.81 Å and all at 6.99 Å", "energy_meV_per_magnetic_atom": -0.9}, {"order": "spins opposed in all of the Mn–Mn pairs at 4.81 Å and none at 6.99 Å", "energy_meV_per_magnetic_atom": -0.7}, {"order": "parallel spins", "energy_meV_per_magnetic_atom": 0}]}, "ground_state": {"method": "r²SCAN", "program": "dft", "energy_above_hull_meV_per_atom": 185}, "notes_on_the_results": {"notes": ["By their coarse meshes of k-points, the list's energies can be several meV off.", "Spins are opposed in half of the Mn–Mn pairs at 4.81 Å and in all at 6.76 Å. The spins form alternating (110) layers, 4.8 Å apart.", "This is the lowest state found from seven collinear starts. The list's distances and energies, per Mn, are from rougher runs with fewer k-points, on the structure relaxed from parallel spins. With the full k-points, and relaxed only where that promised a gain, this state lies 1.1 meV per Mn below parallel spins. Relaxing this order promised next to no gain, so its structure is the one to which the parallel start relaxed. The list leaves out further states, from −0.1 up.", "Without a U, the gap in r²SCAN of a compound with moments on an open d shell can be several times too narrow."]}}